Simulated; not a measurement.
{"formula": "VPS4", "space_group": "C2/m", "property": "phonon spectrum", "method": {"name": "harmonic phonons by finite displacements in r²SCAN+rVV10", "program": "Our DFT code for the forces and phonopy 4.13 for the interpolation, with our own scripts for the force constants and sums", "known_error": "In our tests of r²SCAN, 11 of 136 crystals with a measured structure had an imaginary mode, and in 7 crystals whose lowest mode was at 20i to 73i cm⁻¹, VASP's lay within 9 cm⁻¹ of it."}, "notes": ["The force constants are from frozen waves at 6 distinct wavevectors, on a superlattice that is at least 12 Å across.", "The LO–TO splitting is from Born charges and ε∞ found by perturbation theory in our DFT code with PBEsol+U, on the crystal as relaxed in PBEsol+U, with a U of 2.4 eV on V, so the longitudinal modes and the highest frequency are less sure than the rest.", "The optical frequencies at Γ are without the shift of the longitudinal modes.", "The zone's boundary is listed only where a wave doubles the cell.", "The dispersion's lines are in the reciprocal axes of the conventional cell, and run from Γ up to the wave that doubles the primitive cell. A point with * is interpolated, which is least sure for the lowest branches, and can make a real mode imaginary. At ζ = 0 the longitudinal modes have their shift for that direction.", "A negative frequency is an imaginary one.", "Wavevectors q are in the reciprocal axes of the conventional cell.", "The remaining notes are on the crystal's structure and ground state.", "Without a U, the gap in r²SCAN+rVV10 of a compound with moments on an open d shell can be several times too narrow.", "r²SCAN+rVV10 can choose the wrong magnetic order, or give one to a crystal that really has none."], "caution": "Some of these results are doubtful; see the notes after them.", "structure": {"cell": {"a": 10.899, "b": 7.277, "c": 6.225, "beta": 91.45}, "sites": [["V", "4g", 0, 0.247, 0], ["P", "4i", 0.3013, 0, 0.1685], ["S", "4i", 0.1098, 0, 0.1981], ["S", "4i", 0.3671, 0, 0.8604], ["S", "8j", 0.1313, 0.2646, 0.699]], "relaxed_in": "r²SCAN+rVV10", "starting_structure": "a calculated one from the Open Quantum Materials Database"}, "values": {"has_imaginary_modes": true, "most_imaginary_frequency_cm-1": -126, "most_imaginary_at": "q = (1, 0, 0)", "highest_frequency_cm-1": 598, "optical_frequencies_at_gamma_cm-1": [-90, 89, 98, 115, 121, 138, 141, 144, 169, 171, 204, 209, 211, 213, 220, 248, 255, 255, 260, 295, 302, 312, 314, 314, 318, 396, 404, 489, 502, 547, 550, 576, 578], "highest_longitudinal_frequency_at_gamma_cm-1": 598, "frequencies_at_zone_boundary_cm-1": {"q = (1, 0, 0)": [-126, 71, 97, 100, 103, 103, 114, 129, 144, 164, 165, 178, 183, 185, 191, 218, 244, 251, 257, 273, 276, 280, 286, 288, 305, 311, 312, 316, 390, 400, 501, 528, 549, 553, 563, 576], "q = (1, 0, 1/2)": [-112, 72, 98, 100, 106, 110, 122, 123, 149, 156, 160, 172, 185, 189, 200, 218, 240, 253, 257, 265, 273, 278, 285, 289, 305, 311, 314, 314, 392, 397, 504, 518, 550, 556, 569, 571], "q = (0, 0, 1/2)": [-98, 28, 38, 58, 101, 110, 112, 116, 129, 139, 140, 165, 175, 205, 207, 214, 216, 218, 247, 249, 255, 264, 295, 307, 314, 314, 318, 318, 395, 405, 489, 501, 551, 552, 576, 580], "q = (1/2, 1/2, 1/2)": [52, 54, 75, 85, 90, 104, 114, 116, 132, 147, 155, 178, 182, 196, 202, 206, 223, 243, 247, 260, 270, 279, 285, 287, 298, 311, 318, 326, 394, 401, 498, 506, 549, 552, 578, 579], "q = (1/2, 1/2, 0)": [55, 62, 69, 86, 89, 100, 109, 119, 132, 138, 156, 176, 181, 197, 202, 210, 225, 243, 252, 256, 270, 278, 282, 289, 298, 311, 319, 326, 395, 402, 501, 506, 547, 550, 572, 589]}, "dispersion_cm-1": {"(ζ, 0, 0)": {"ζ = 0": [-90, 0, 0, 0, 89, 115, 121, 138, 141, 144, 169, 169, 180, 208, 209, 211, 213, 220, 253, 255, 255, 293, 295, 302, 313, 314, 314, 318, 404, 406, 502, 519, 548, 550, 576, 578], "ζ = 1/2*": [-113, 38, 79, 94, 94, 118, 125, 134, 135, 143, 163, 166, 184, 193, 207, 210, 231, 239, 241, 264, 268, 290, 295, 299, 308, 311, 312, 317, 396, 405, 502, 525, 548, 551, 567, 580], "ζ = 1": [-126, 71, 97, 100, 103, 103, 114, 129, 144, 164, 165, 178, 183, 185, 191, 218, 244, 251, 257, 273, 276, 280, 286, 288, 305, 311, 312, 316, 390, 400, 501, 528, 549, 553, 563, 576]}, "(0, ζ, 0)": {"ζ = 0": [-90, 0, 0, 0, 89, 98, 115, 121, 138, 141, 144, 169, 171, 204, 209, 213, 217, 222, 248, 255, 255, 260, 295, 302, 312, 314, 318, 333, 396, 404, 489, 502, 547, 550, 576, 598], "ζ = 1/2*": [15, 45, 60, 83, 96, 112, 117, 132, 134, 146, 149, 164, 171, 196, 199, 210, 236, 239, 246, 257, 272, 279, 280, 291, 307, 307, 319, 323, 393, 401, 495, 511, 547, 551, 571, 589], "ζ = 1": [-126, 71, 97, 100, 103, 103, 114, 129, 144, 164, 165, 178, 183, 185, 191, 218, 244, 251, 257, 273, 276, 280, 286, 288, 305, 311, 312, 316, 390, 400, 501, 528, 549, 553, 563, 576]}, "(0, 0, ζ)": {"ζ = 0": [-90, 0, 0, 0, 89, 109, 115, 121, 138, 141, 144, 169, 172, 204, 209, 211, 213, 220, 250, 255, 255, 261, 295, 302, 314, 314, 314, 318, 396, 404, 489, 502, 550, 551, 576, 578], "ζ = 1/4*": [-94, 19, 26, 40, 95, 112, 113, 118, 134, 141, 141, 167, 174, 205, 206, 213, 215, 218, 249, 252, 255, 263, 295, 304, 314, 314, 316, 318, 396, 404, 489, 501, 550, 552, 576, 579], "ζ = 1/2": [-98, 28, 38, 58, 101, 110, 112, 116, 129, 139, 140, 165, 175, 205, 207, 214, 216, 218, 247, 249, 255, 264, 295, 307, 314, 314, 318, 318, 395, 405, 489, 501, 551, 552, 576, 580]}}, "density_of_states": {"bin_width_cm-1": 40, "percent_of_modes": [1, 5, 10, 11, 9, 10, 11, 16, 2, 3, 2, 0, 5, 6, 6], "percent_imaginary": 2.2}, "mean_frequency_cm-1": null, "zero_point_energy_meV_per_atom": null, "vibrational_entropy_J_per_K_mol_atoms": null, "isochoric_heat_capacity_J_per_K_mol_atoms": null}, "ground_state": {"method": "r²SCAN+rVV10", "program": "our DFT code", "energy_above_hull_meV_per_atom": 0, "magnetic_order": "antiferromagnetic"}, "notes_on_the_results": {"notes": ["There are imaginary modes at 4 of the 6 wavevectors that were calculated. The lowest calculated mode is 126i cm⁻¹ at the zone-boundary point q = (1, 0, 0). It has 58% of its kinetic energy on V, 23% on S and 19% on P. V moves furthest. So the crystal would distort at 0 K, unless zero-point motion prevents it. Heat can make such a structure stable, which harmonic phonons can't show.", "The sums over the modes don't count as values, since they need every mode to be real. With every imaginary mode, which is 2.2% of all, taken as a real one of the same size, the sums over the zone give a mean frequency of 265 cm⁻¹, a zero-point energy of 49.3 meV per atom, and at 298 K an entropy of 25.6 and a heat capacity of 21.3 J/(K·mol of atoms). The lowest gap in the spectrum runs from 333 to 390 cm⁻¹.", "The forces are those of its calculated antiferromagnetic order at 0 K."]}, "run_times": {"this_property": ["Our DFT code, r²SCAN+rVV10 single point, 92 runs (spin-polarised): from 40 s (24 atoms, 120 k-points) to 3.2 min (48 atoms, 60 k-points) on 16 vCPUs (AMD EPYC), summing to 3.3 h.", "Our DFT code, PBEsol+U single point, 4 runs (24 atoms, spin-polarised): from 10 s (16 k-points, light settings) to 20 s (24 k-points) on 4 vCPUs (AMD EPYC), summing to 56 s.", "Our DFT code, PBEsol+U single point (24 atoms, 128 k-points, spin-polarised): 28 s on 16 vCPUs (AMD EPYC).", "Our DFT code, PBEsol+U search for the lowest filling of the orbitals, 2 runs (24 atoms, 8 k-points, spin-polarised, light settings): 10 to 42 s each on 4 vCPUs (AMD EPYC).", "Our DFT code, PBEsol+U relaxation, 2 runs (24 atoms, spin-polarised): 23 s (75 k-points, 2 steps) and 24 s (45 k-points, 8 steps) on 16 vCPUs (AMD EPYC).", "Our DFT code, PBEsol+U single point with band energies, 2 runs (24 atoms, 75 k-points, spin-polarised): 14 s (bands at 11 k-points) and 30 s (bands at 90 k-points) on 16 vCPUs (AMD EPYC).", "Our DFT code, PBEsol+U DFPT permittivity and Born charges with their ground state (24 atoms, 45 k-points, further k-points of its own for the field's response, spin-polarised): 2.0 min on 16 vCPUs (AMD EPYC).", "phonopy, phonon spectrum and thermal properties from given force constants (12 atoms): 4 s on 4 vCPUs (AMD EPYC).", "phonopy, phonon density of states from given force constants (12 atoms): 2 s on 4 vCPUs (AMD EPYC).", "phonopy, phonon dispersion from given force constants (12 atoms): 2 s on 4 vCPUs (AMD EPYC).", "Together these used 54 vCPU-hours."]}}